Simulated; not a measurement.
{"formula": "Ba5SnTe6", "space_group": "C2/m", "property": "lattice thermal conductivity", "of": {"temperature_K": 300}, "method": {"name": "the phonons' Boltzmann equation with three-phonon, four-phonon and isotope scattering, and wave-like tunnelling between branches, on forces from r²SCAN+rVV10", "program": "The DFT code, phono3py 4.13 and FourPhonon 1.3, with our own scripts for the force constants", "known_error": "In our tests near 300 K, some in PBEsol, crystals that were too anharmonic for this method or had imaginary modes came out at 0.3 to 4 times the measured value."}, "notes": ["The crystal is taken as perfectly ordered, and any mixing of its elements on one kind of site, as in a solid solution, would usually lower the conductivity, and greatly if their masses differ widely.", "An element's sites are numbered in the order in which the structure lists them.", "Wavevectors q are in the reciprocal axes of the conventional cell. After ≡ comes the shortest equivalent one.", "The values leave out spin–orbit coupling.", "The remaining notes are on the crystal's structure and ground state.", "The gap in r²SCAN+rVV10 is typically 20 to 30% too narrow, by our tests.", "With spin–orbit coupling a gap in r²SCAN+rVV10 is usually too narrow, so it needn't be nearer the real one than the gap without."], "caution": "Some of these results are doubtful; see the notes after them.", "structure": {"cell": {"a": 8.472, "b": 14.67, "c": 8.472, "beta": 109.51}, "sites": [["Ba", "2a", 0, 0, 0], ["Ba", "4g", 0, 0.3315, 0], ["Ba", "4h", 0, 0.1661, 0.5], ["Sn", "2d", 0, 0.5, 0.5], ["Te", "4i", 0.2618, 0, 0.7429], ["Te", "8j", 0.2403, 0.34, 0.7414]], "relaxed_in": "r²SCAN+rVV10", "starting_structure": "a calculated one from the Alexandria database"}, "values": {"conductivity_W_per_m_K": null}, "ground_state": {"method": "r²SCAN+rVV10", "program": "dft", "energy_above_hull_meV_per_atom": 37, "magnetic_order": "none"}, "notes_on_the_results": {"notes": ["The conductivity isn't settled, since at 300 K the calculated widths of its phonons are on average 15.4% of their frequencies, counting none as over 100%, and we trust this perturbation theory only up to 8%. Without four-phonon scattering, whose calculated rates are unsure once they are so high, the mean width would be 7.3%. The fitted force constants give no imaginary phonon.", "The solution itself came to 1.00 W/(m K), as a mean over directions. That and the figures below may be far off, and count as no values. In our tests, crystals that were too anharmonic mostly came out at 0.4 to 0.9 times their measured conductivities, but CuI at 4 times. The force constants were fitted to the forces in 118 randomly displaced supercells, with Born charges found by perturbation theory with r²SCAN.", "By direction, the solution came to 1.05 W/(m K) along a, 0.97 along b and 1.03 along c, and its principal values are 0.92, 0.97 and 1.10. The lowest lies 33° from the normal to a and b.", "The heat capacity is 0.99 MJ/(m³ K). In displacements as large as classical thermal motion's, the cubic forces are 23% of the harmonic ones. The strongest bonds set that figure, which says little of a loosely held atom. Over all the modes, most of which carry little heat, the phonons' widths are on average 15.4% of their frequencies, and would be 7.3% without four-phonon scattering. Four-phonon collisions make 32% of the scattering of those that carry the heat.", "Half of the heat is carried by phonons below 45 cm⁻¹, and nine tenths below 100, in a spectrum that reaches 142. Half is carried by free paths of over 5.5 nm, in modes that hold 2.2% of the heat capacity. Half is carried by phonons that are faster than 1.5 km/s, and half by those that live longer than 3.6 ps. These medians follow whichever modes still carry the heat, so more scattering can raise them.", "By frequency, in steps of 20 cm⁻¹ from zero, the shares of the heat are 31, 19, 15, 16, 9 and 7%, with 3% above 120. By branch, counted from the lowest at each wavevector, the first 6 carry 31, 13, 5, 0, 1 and 1%, and the other 30 together 49%.", "These are the 8 modes with the largest shares of the heat on this mesh of 810 wavevectors, each with its number of equivalent wavevectors, its frequency, speed and lifetime, and their joint share: branch 1 at q = (0, 1/5, 0), ×2, 7 cm⁻¹, 1.4 km/s, 210 ps, 2.4%; branch 1 at q = (1/9, 1/5, 0), ×4, 10 cm⁻¹, 1.6 km/s, 85 ps, 1.9%; branch 2 at q = (1/9, 0, −1/9), ×2, 8 cm⁻¹, 1.4 km/s, 170 ps, 1.8%; branch 1 at q = (0, 1/5, 1/9), ×4, 10 cm⁻¹, 1.6 km/s, 76 ps, 1.8%; branch 1 at q = (1/9, 0, −1/9), ×2, 7 cm⁻¹, 1.4 km/s, 150 ps, 1.6%; branch 2 at q = (0, 1/5, 1/9), ×4, 13 cm⁻¹, 2.9 km/s, 16 ps, 1.2%; branch 1 at q = (1/9, 1/5, 1/9), ×4, 13 cm⁻¹, 1.4 km/s, 83 ps, 1.2%; branch 2 at q = (1/9, 1/5, 0), ×4, 13 cm⁻¹, 2.9 km/s, 15 ps, 1.2%. The modes nearest Γ also stand for the longer waves that the mesh misses, so their shares, and those of the lowest frequencies, depend on the mesh. The four-phonon rates are sampled at random, so the lifetime and share of a mode that is scattered mostly that way can be far off.", "It would be 65% higher without four-phonon scattering, the same with one isotope of each element, and 1% lower by relaxation times, which treat every collision as resisting the flow. The rise without four-phonon scattering is more than those collisions' share suggests, partly since it rests on modes with little other scattering, which are sampled coarsely. Tunnelling between modes gives 28% of it, or 0.28 W/(m K), which is left out of the shares of the heat above. Our own correction for the longest sound waves, which phono3py's mesh samples poorly, gives 6% of the conductivity. In grains of 100 nm, whose walls scatter every phonon, it is 0.86 W/(m K), or 86% as much. That includes 0.28 W/(m K) of tunnelling, which was calculated again with the walls' scattering added to the modes' widths. Of the heat in those grains, tunnelling aside, half is carried below 56 cm⁻¹ and nine tenths below 103, and the lowest three branches carry 39%. With tunnelling, the conductivity within such a grain is 0.91 W/(m K) along a, 0.81 along b and 0.90 along c. Tunnelling isn't calculated again for the mean values without four-phonon scattering and with one isotope of each element, but is held at 0.28 W/(m K).", "By the fitted force constants, the lowest optical mode at Γ is 35 cm⁻¹, with 45% of its kinetic energy on Sn, 43% on Te (27% on Te2 and 17% on Te1) and 12% on Ba; and the lowest mode of the waves that double the cell, at the zone-boundary point q = (1, 0, 0) ≡ (0, 1, 0), is 30 cm⁻¹, with 44% of its kinetic energy on Te (24% on Te1 and 21% on Te2), 31% on Sn and 25% on Ba. Under 40 cm⁻¹ the fit can be off by tens of cm⁻¹, and can hide a weak instability. A mode can be low because its atoms are heavy, so these shares needn't show which atom is held most loosely.", "At 300 K its phonons are strongly damped. Heat then also shifts their frequencies, which is left out, and can change the value by a third or more. This cell is nearly made up of copies of a smaller one, whose branches it folds together, so tunnelling's share isn't settled. In our test, on structures that a learned potential relaxed and with its forces, practically pure MgO, Si and AlN in cells of 16 to 64 atoms got 11 to 25% less conductivity than in their own cells, and up to 22% of it counted as tunnelling, against under 1%.", "A separate calculation of its harmonic spectrum, by frozen waves, found no imaginary mode at its own wavevectors."]}, "run_times": {"this_property": ["Drawing of randomly displaced supercells: 1 s on 4 vCPUs (AMD EPYC).", "r²SCAN+rVV10 single point, 122 runs: from 9 s (36 atoms, 4 k-points) to 56 s (60 atoms, 12 k-points) on 16 vCPUs (AMD EPYC), summing to 35 min.", "r²SCAN DFPT permittivity and Born charges with their ground state (12 atoms, 32 k-points, further k-points of its own for the field's response): 38 s on 16 vCPUs (AMD EPYC).", "phono3py and FourPhonon, phonon Boltzmann transport with three-phonon scattering and randomly sampled four-phonon processes, after a fit of force constants to given forces (12 atoms, 810 three-phonon q-points): 8.4 min on 16 vCPUs (AMD EPYC).", "Together these used 12 vCPU-hours."]}}